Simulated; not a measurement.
{"formula": "ScCrO4", "space_group": "Fddd", "property": "lattice thermal conductivity", "of": {"temperature_K": 300}, "method": {"name": "the phonons' Boltzmann equation with three-phonon, four-phonon and isotope scattering but none by electrons or spins, and wave-like tunnelling between branches, on forces from r²SCAN+U", "program": "The DFT code, phono3py 4.13 and FourPhonon 1.3, with our own scripts for the force constants", "known_error": "Our test against measurement left out runs that failed such a check."}, "notes": ["The crystal is taken as perfectly ordered, and any mixing of its elements on one kind of site, as in a solid solution, would usually lower the conductivity, and greatly if their masses differ widely.", "The forces are those of the ferromagnetic state that was calculated, at 0 K. Heat that the spins carry is left out, and so is their scattering of phonons. That scattering would lower the lattice's part, above all where the spins are disordered. In r²SCAN+U the crystal has no gap, or one of under 0.1 eV. Heat that electrons carry, which is most of a good metal's, is left out, and so is their scattering of phonons. In our test, InAs, InSb and black phosphorus, whose calculated gaps are under 0.1 eV, came within 13% of their measured conductivities. Cu, TiC and θ-TaN came within 15% of the lattice's part in published calculations that have that scattering, but W was 4 times as high. Al was about 2 to 3.5 times as high as published even without it. TiN, HfN, TaC and NbC, which were checked for their high values, were 4 to 9 times as high as published lattice parts.", "The supercells' electrons are smeared by 0.2 eV, which weakens any anomaly that comes from the Fermi surface.", "Wavevectors q are in the reciprocal axes of the conventional cell.", "The remaining notes are on the crystal's structure and ground state.", "r²SCAN+U can choose the wrong magnetic order, or give one to a crystal that really has none."], "caution": "Some of these results are doubtful; see the notes after them.", "structure": {"origin_choice": 2, "cell": {"a": 6.06, "b": 9.545, "c": 9.612}, "sites": [["Sc", "8a", 0.125, 0.125, 0.125], ["Cr", "8b", 0.125, 0.125, 0.625], ["O", "32h", 0.0556, 0.2753, 0.9652]], "relaxed_in": "r²SCAN+U (U = 1 eV on Cr)", "starting_structure": "a calculated one from the Alexandria database"}, "values": {"conductivity_W_per_m_K": null}, "ground_state": {"method": "r²SCAN+U", "program": "dft", "energy_above_hull_meV_per_atom": 60, "magnetic_order": "ferromagnetic", "kind_of_order_is_decided_in_this_method": false}, "notes_on_the_results": {"notes": ["The conductivity isn't settled, since the fitted force constants miss the harmonic forces by 5.3%, where the limit is 5%. That is a failure of the fit, which in a magnet or a metal can come of the electrons changing their state as the atoms move.", "The solution itself came to 2.75 W/(m K), as a mean over directions. That and the figures below may be far off, and count as no values. The force constants were fitted to the forces in 110 randomly displaced supercells, without the long-range forces of Born charges, which need a gap.", "By direction, the solution came to 3.55 W/(m K) along a, 2.22 along b and 2.46 along c.", "The heat capacity is 2.70 MJ/(m³ K). In displacements as large as classical thermal motion's, the cubic forces are 17% of the harmonic ones. The strongest bonds set that figure, which says little of a loosely held atom. Over all the modes, most of which carry little heat, the phonons' widths are on average 6.4% of their frequencies. Four-phonon collisions make 12% of the scattering of those that carry the heat.", "Half of the heat is carried by phonons below 125 cm⁻¹, and nine tenths below 360, in a spectrum that reaches 953 and whose widest gap runs from 437 to 685. Half is carried by free paths of over 2.0 nm, in modes that hold 4.0% of the heat capacity. Half is carried by phonons that are faster than 2.9 km/s, and half by those that live longer than 0.79 ps. These medians follow whichever modes still carry the heat, so more scattering can raise them.", "By frequency, in steps of 100 cm⁻¹ from zero, the shares of the heat are 45, 27, 15, 6, 1, 0, 0 and 4%, with 3% above 800. By branch, counted from the lowest at each wavevector, the first 6 carry 16, 13, 21, 4, 2 and 3%, and the other 30 together 40%.", "These are the 8 modes with the largest shares of the heat on this mesh of 700 wavevectors, each with its number of equivalent wavevectors, its frequency, speed and lifetime, and their joint share: branch 3 at q = (0, 1/5, 0), ×2, 51 cm⁻¹, 7.1 km/s, 14 ps, 5.2%; branch 3 at q = (0, 0, 1/5), ×2, 50 cm⁻¹, 7.1 km/s, 13 ps, 4.8%; branch 1 at q = (0, 1/5, 1/5), ×4, 29 cm⁻¹, 2.8 km/s, 25 ps, 2.5%; branch 3 at q = (1/7, 0, 0), ×2, 72 cm⁻¹, 8.9 km/s, 2.5 ps, 1.8%; branch 3 at q = (1/7, 1/5, 0), ×4, 84 cm⁻¹, 8.0 km/s, 1.7 ps, 1.5%; branch 3 at q = (1/7, 0, 1/5), ×4, 85 cm⁻¹, 8.1 km/s, 1.5 ps, 1.3%; branch 3 at q = (0, 1/5, 1/5), ×4, 73 cm⁻¹, 6.7 km/s, 2.3 ps, 1.3%; branch 1 at q = (1/7, 1/5, 1/5), ×8, 40 cm⁻¹, 3.2 km/s, 5.1 ps, 1.3%. The modes nearest Γ also stand for the longer waves that the mesh misses, so their shares, and those of the lowest frequencies, depend on the mesh.", "It would be 10% higher without four-phonon scattering, the same with one isotope of each element, and 1% higher by relaxation times. Tunnelling between modes gives 28% of it, or 0.76 W/(m K), which is left out of the shares of the heat above. Our own correction for the longest sound waves, which phono3py's mesh samples poorly, gives 8% of the conductivity. In grains of 100 nm, whose walls scatter every phonon, it is 2.51 W/(m K), or 91% as much. That includes 0.76 W/(m K) of tunnelling, which was calculated again with the walls' scattering added to the modes' widths. Of the heat in those grains, tunnelling aside, half is carried below 143 cm⁻¹ and nine tenths below 379, and the lowest three branches carry 45%. With tunnelling, the conductivity within such a grain is 3.41 W/(m K) along a, 1.93 along b and 2.19 along c. Tunnelling isn't calculated again for the mean values without four-phonon scattering and with one isotope of each element, but is held at 0.76 W/(m K).", "By the fitted force constants, the lowest optical mode at Γ is 96 cm⁻¹, with 98% of its kinetic energy on O; and the lowest mode of the waves that double the cell, at the zone-boundary point q = (0, 1, 0), is 78 cm⁻¹, with 56% of its kinetic energy on Sc, 28% on Cr and 16% on O. A mode can be low because its atoms are heavy, so these shares needn't show which atom is held most loosely.", "At 300 K its phonons are strongly damped. Heat then also shifts their frequencies, which is left out, and can change the value by a third or more.", "A separate calculation of its harmonic spectrum, by frozen waves, found no imaginary mode at its own wavevectors.", "The remaining notes are on the crystal's structure and ground state.", "The magnetic order is undecided, since the lowest states are too close to rank with confidence.", "The gap depends on the order: in r²SCAN+U and on the same k-points, another state, with opposed spins and no net moment, has a gap of 0.40 eV.", "The crystal comes out as a metal with its U, which suits insulators: a U favours moments, and an order of charges or orbitals that would open a gap can be missed."]}, "run_times": {"this_property": ["Drawing of randomly displaced supercells: 2 s on 4 vCPUs (AMD EPYC).", "r²SCAN+U single point, 122 runs (spin-polarised): from 40 s (36 atoms, 50 k-points) to 6.0 min (36 atoms, 96 k-points) on 16 vCPUs, summing to 3.9 h.", "phono3py and FourPhonon, phonon Boltzmann transport with three-phonon scattering and randomly sampled four-phonon processes, after a fit of force constants to given forces (12 atoms, 700 three-phonon q-points): 2.9 min on 16 vCPUs (AMD EPYC).", "Together these used 63 vCPU-hours."]}}